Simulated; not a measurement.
{"formula": "ScZn11Si", "space_group": "C2/m", "property": "electric field gradients and quadrupole couplings", "method": {"name": "r²SCAN", "program": "dft", "known_error": "In our tests on 74 crystals, 83 quadrupole couplings of various elements lay typically 10% from the measured ones, and within 25% four times in five, though small ones can be far off."}, "notes": ["The gradients are for atoms at rest. Vzz is the tensor's principal value of largest size. A coupling is the size of eQVzz/h, for the isotope's tabulated quadrupole moment Q (Stone, IAEA, INDC(NDS)-0833, 2021). A site's number counts its element's sites in the structure's order."], "caution": "Some of these results are doubtful; see the notes after them.", "structure": {"cell": {"a": 5.147, "b": 12.255, "c": 6.612, "beta": 112.95}, "sites": [["Sc", "2a", 0, 0, 0], ["Zn", "2d", 0, 0.5, 0.5], ["Zn", "4e", 0.25, 0.25, 0], ["Zn", "8j", 0.1049, 0.3923, 0.2146], ["Zn", "8j", 0.1811, 0.1768, 0.3523], ["Si", "2c", 0, 0, 0.5]], "relaxed_in": "r²SCAN", "starting_structure": "a calculated one from the Alexandria database"}, "values": {"sites": {"Sc": {"Vzz_1e21_V_per_m2": 1.15, "asymmetry": 0.21, "Vzz_axis": "at 56° to its shortest bond (to Zn)", "isotope": "45Sc", "quadrupole_coupling_size_MHz": 6.1, "highest_NQR_line_MHz": 1.3}, "Zn1": {"Vzz_1e21_V_per_m2": -1.72, "asymmetry": 0.93, "isotope": "67Zn", "quadrupole_coupling_size_MHz": 5.07, "highest_NQR_line_MHz": 1.36}, "Zn2": {"Vzz_1e21_V_per_m2": -0.82, "asymmetry": 0.4, "isotope": "67Zn", "quadrupole_coupling_size_MHz": 2.4, "highest_NQR_line_MHz": 0.7}, "Zn3": {"Vzz_1e21_V_per_m2": 1.47, "asymmetry": 0.76, "isotope": "67Zn", "quadrupole_coupling_size_MHz": 4.33, "highest_NQR_line_MHz": 1.19}, "Zn4": {"Vzz_1e21_V_per_m2": 3.71, "asymmetry": 0.99, "isotope": "67Zn", "quadrupole_coupling_size_MHz": 11.0, "highest_NQR_line_MHz": 2.91}, "Si": {"Vzz_1e21_V_per_m2": 0.62, "asymmetry": 0.45}}}, "ground_state": {"method": "r²SCAN", "program": "dft", "energy_above_hull_meV_per_atom": 79, "magnetic_order": "none"}, "notes_on_the_results": {"notes": ["At Zn1, Zn2, Zn3, Zn4 and Si, a coarser mesh of k-points may change the gradient by up to a quarter, or by 0.04 × 10²¹ V/m² where it is small.", "Where the asymmetry is near 1, Vzz's sign and axis say little."]}, "run_times": {"this_property": ["r²SCAN single point with electric field gradients, 2 runs (13 atoms): 25 s (480 k-points) and 37 s (1,120 k-points) on 16 vCPUs (Intel Xeon)."]}}